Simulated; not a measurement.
{"formula": "BaTeS2", "space_group": "Imm2", "property": "Pockels effect", "method": {"name": "r²SCAN perturbation theory for χ⁽²⁾, the Raman tensors and the Born charges, and r²SCAN+rVV10 finite displacements for the vibrations at Γ, in a clamped cell at 0 K and at low optical frequency", "program": "The DFT code, with our own scripts for combining those by Veithen, Gonze and Ghosez's formula", "known_error": "In our tests on three crystals whose gaps in r²SCAN are under 1.5 eV, CdSe's r was 0.9 times the measured one, GaAs's 1.4 times, and CuCl's had the wrong sign."}, "notes": ["r is in Voigt's notation, with x, y and z along a, b and c. Symmetry gives the entries that aren't listed, and all change sign in the inverted crystal.", "Each largest value is over all polarisations of the light and directions of the field. The field's sense, which isn't given, is the one that makes r positive, and its parts' signs follow that.", "A field E changes the refractive index n by −n³rE/2.", "A direction in square brackets is a lattice vector's.", "The values leave out spin–orbit coupling.", "The remaining notes are on the crystal's structure and ground state.", "Without spin–orbit coupling, a narrow gap in r²SCAN+rVV10 of a compound of Sb, Te, Hg or Tl can be too wide as well as too narrow."], "caution": "The crystal's structure or ground state is in some doubt; see the notes after the results.", "values": {"largest_r_pm_per_V": 4.7, "largest_n3r_pm_per_V": 57.2, "largest_n3r_over_the_permittivity_along_the_field_pm_per_V": 6.9, "of_the_largest_r": {"light_polarised": "along [101]", "field": "at θ = 66° from z and φ = 0° from x", "electrons_part_pm_per_V": 0.01, "ions_part_pm_per_V": 4.69, "clamped_permittivity_along_the_field": 8.31, "vibrations_that_give_most": [{"frequency_cm-1": 146, "part_pm_per_V": 3.98, "kinetic_energy": "59% on S and 40% on Ba"}]}, "r_pm_per_V": {"r51": 4.3, "r33": 2.28, "r42": 1.97, "r13": 1.49, "r23": 0.61}, "electrons_parts_pm_per_V": {"r51": -0.41, "r33": 2.09, "r42": 0.11, "r13": -0.43, "r23": 0.09}, "ions_parts_pm_per_V": {"r51": 4.72, "r33": 0.19, "r42": 1.86, "r13": 1.92, "r23": 0.53}, "refractive_indices_for_light_polarised": {"along a": 2.273, "along b": 2.572, "along c": 2.324}}, "structure": {"cell": {"a": 5.018, "b": 8.851, "c": 5.477}, "sites": [["Ba", "2a", 0, 0, 0], ["Te", "2b", 0, 0.5, 0.0164], ["S", "4d", 0, 0.3016, 0.3168]], "relaxed_in": "r²SCAN+rVV10", "starting_structure": "a calculated one from the Alexandria database"}, "ground_state": {"method": "r²SCAN+rVV10", "program": "dft", "energy_above_hull_meV_per_atom": 62, "magnetic_order": "none"}, "notes_on_the_results": {"notes": ["The electrons' response keeps r²SCAN's own gap, which is about 1.2 eV on its k-mesh, though a mesh can miss the band edges. The cell is clamped, as above its acoustic resonances, so the part that a piezoelectric strain adds is left out.", "The product n³r is largest for about the same light and field as r.", "The ratio of n³r to the clamped permittivity along the field is largest for about the same light and field as r.", "The remaining notes are on the crystal's structure and ground state.", "The crystal's relaxation moved far from the starting structure.", "The crystal's relaxation began in space group Cm with 4 atoms in the primitive cell, and ended within 0.03 Å of the higher symmetry of space group Imm2."]}, "run_times": {"this_property": ["r²SCAN DFPT Raman tensors and χ⁽²⁾ with their ground state (4 atoms, 5×5×5 k-mesh, 640-point k-mesh for the field's response in a reduced basis): 16 min on 16 vCPUs (Intel Xeon).", "r²SCAN+rVV10 finite-difference Γ-point phonons with their ground state (4 atoms, 180 k-points): 3.2 min on 16 vCPUs (Intel Xeon).", "r²SCAN DFPT permittivity and Born charges with their ground state (4 atoms, 180 k-points, 720-point k-mesh for the field's response in a reduced basis, 1,920-point k-mesh for the sum of the electric susceptibility): 2.3 min on 16 vCPUs (Intel Xeon).", "Together these used 5.7 vCPU-hours."]}}